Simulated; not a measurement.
{"formula": "CuMg14NiO16", "space_group": "P4/mmm", "property": "infrared spectrum", "method": {"name": "r²SCAN+U (U = 2.4 eV on Ni), from the harmonic vibrations at Γ and the Born charges, with those charges from Berry phases, and with the electronic permittivity in HSE06", "program": "dft", "known_error": "In our tests of r²SCAN on 200 measured infrared and Raman lines of 41 crystals, half of the frequencies were within 1.6% and nine in ten within 7%, soft ones worst, but no intensity was compared with a measurement; none of those tests was on a magnet."}, "notes": ["In our tests HSE06's electronic permittivity was 5% below the measured one in MnO, and 7 to 25% below PBEsol+U's in four oxides.", "Only a few kinds of bond are examined in naming a mode's motion, so it may also stretch others.", "The magnetic order has less symmetry than the atoms, and the modes are averaged over its domains, so any splitting that it causes is left out.", "The lines are at their harmonic, transverse frequencies. Stability away from Γ wasn't calculated. Intensities are areas, averaged over directions and for a mole of the formula as it's written. A relative one has the largest as 100, and is null where symmetry forbids the line. Brackets give the direction of the field that is absorbed. Only the main shares of the kinetic energy are given.", "The remaining notes are on the crystal's structure and ground state.", "r²SCAN binds monovalent Cu in oxides too weakly against divalent Cu and the metal, by about 0.1 eV for each Cu atom in our test against measurement. So it makes Cu₂O unstable against CuO and Cu, though the real one is stable.", "r²SCAN+U can choose the wrong magnetic order, or give one to a crystal that really has none."], "caution": "The crystal's structure or ground state is in some doubt; see the notes after the results.", "values": {"infrared_active_lines": 30, "strongest_line_cm-1": 403, "its_intensity_km_per_mol": 9712, "total_intensity_km_per_mol": 19011, "highest_polar_longitudinal_frequency_cm-1": 706, "lines": [{"frequency_cm-1": 164, "symmetry": "A2u (∥ c)", "relative_intensity": 0, "raman_active": false, "kinetic_energy": "Cu 55%, Ni 24%"}, {"frequency_cm-1": 176, "symmetry": "Eu (⊥ c)", "relative_intensity": 0, "raman_active": false, "kinetic_energy": "Cu 51%, Ni 19%, Mg 17%"}, {"frequency_cm-1": 203, "symmetry": "B2g", "relative_intensity": null, "raman_active": true, "kinetic_energy": "Mg 71%, O 29%"}, {"frequency_cm-1": 212, "symmetry": "A2u (∥ c)", "relative_intensity": 0, "raman_active": false, "kinetic_energy": "Ni 48%, Cu 25%, Mg 16%"}, {"frequency_cm-1": 213, "symmetry": "Eu (⊥ c)", "relative_intensity": 0, "raman_active": false, "kinetic_energy": "Ni 45%, Mg 24%, Cu 23%"}, {"frequency_cm-1": 214, "symmetry": "Eg", "relative_intensity": null, "raman_active": true, "kinetic_energy": "Mg 71%, O 29%"}, {"frequency_cm-1": 215, "symmetry": "B2u", "relative_intensity": null, "raman_active": false, "kinetic_energy": "Mg 73%, O 27%"}, {"frequency_cm-1": 220, "symmetry": "A2g", "relative_intensity": null, "raman_active": false, "kinetic_energy": "Mg 72%, O 28%"}, {"frequency_cm-1": 264, "symmetry": "B1g", "relative_intensity": null, "raman_active": true, "kinetic_energy": "Mg 93%"}, {"frequency_cm-1": 268, "symmetry": "A2g", "relative_intensity": null, "raman_active": false, "kinetic_energy": "Mg 93%"}, {"frequency_cm-1": 274, "symmetry": "Eu (⊥ c)", "relative_intensity": 0, "raman_active": false, "kinetic_energy": "Mg 74%, O 15%"}, {"frequency_cm-1": 277, "symmetry": "Eu (⊥ c)", "relative_intensity": 0, "raman_active": false, "kinetic_energy": "Mg 63%, O 19%"}, {"frequency_cm-1": 286, "symmetry": "Eu (⊥ c)", "relative_intensity": 0, "raman_active": false, "kinetic_energy": "Mg 83%, O 17%"}, {"frequency_cm-1": 286, "symmetry": "B2u", "relative_intensity": null, "raman_active": false, "kinetic_energy": "Mg 83%, O 17%"}, {"frequency_cm-1": 304, "symmetry": "A2u (∥ c)", "relative_intensity": 0, "raman_active": false, "kinetic_energy": "Mg 85%"}, {"frequency_cm-1": 316, "symmetry": "Eg", "relative_intensity": null, "raman_active": true, "kinetic_energy": "Mg 86%"}, {"frequency_cm-1": 316, "symmetry": "A2u (∥ c)", "relative_intensity": 0, "raman_active": false, "kinetic_energy": "Mg 65%, O 17%"}, {"frequency_cm-1": 324, "symmetry": "B1g", "relative_intensity": null, "raman_active": true, "kinetic_energy": "Mg 70%, O 30%"}, {"frequency_cm-1": 325, "symmetry": "A1g", "relative_intensity": null, "raman_active": true, "kinetic_energy": "Mg 73%, O 27%"}, {"frequency_cm-1": 327, "symmetry": "B1u", "relative_intensity": null, "raman_active": false, "kinetic_energy": "Mg 89%"}, {"frequency_cm-1": 334, "symmetry": "A1g", "relative_intensity": null, "raman_active": true, "kinetic_energy": "Mg 98%"}, {"frequency_cm-1": 335, "symmetry": "Eu (⊥ c)", "relative_intensity": 0, "raman_active": false, "kinetic_energy": "Mg 78%, O 22%"}, {"frequency_cm-1": 346, "symmetry": "B1g", "relative_intensity": null, "raman_active": true, "kinetic_energy": "Mg 98%"}, {"frequency_cm-1": 365, "symmetry": "B1g", "relative_intensity": null, "raman_active": true, "kinetic_energy": "O 91%"}, {"frequency_cm-1": 365, "symmetry": "Eu (⊥ c)", "relative_intensity": 0, "raman_active": false, "kinetic_energy": "Mg 58%, O 40%"}, {"frequency_cm-1": 367, "symmetry": "Eu (⊥ c)", "relative_intensity": 1, "raman_active": false, "kinetic_energy": "Mg 68%, O 29%"}, {"frequency_cm-1": 374, "symmetry": "A2g", "relative_intensity": null, "raman_active": false, "kinetic_energy": "O 92%", "motion": "stretches Mg–O"}, {"frequency_cm-1": 375, "symmetry": "B2g", "relative_intensity": null, "raman_active": true, "kinetic_energy": "Mg 98%"}, {"frequency_cm-1": 376, "symmetry": "B2u", "relative_intensity": null, "raman_active": false, "kinetic_energy": "Mg 97%"}, {"frequency_cm-1": 380, "symmetry": "Eg", "relative_intensity": null, "raman_active": true, "kinetic_energy": "Mg 98%"}, {"frequency_cm-1": 381, "symmetry": "A2g", "relative_intensity": null, "raman_active": false, "kinetic_energy": "Mg 97%"}, {"frequency_cm-1": 382, "symmetry": "Eu (⊥ c)", "relative_intensity": 25, "raman_active": false, "kinetic_energy": "O 49%, Mg 47%"}, {"frequency_cm-1": 393, "symmetry": "A2u (∥ c)", "relative_intensity": 44, "raman_active": false, "kinetic_energy": "O 64%, Mg 33%"}, {"frequency_cm-1": 403, "symmetry": "Eu (⊥ c)", "relative_intensity": 100, "raman_active": false, "kinetic_energy": "O 54%, Mg 46%", "motion": "stretches Mg–O"}, {"frequency_cm-1": 408, "symmetry": "A1g", "relative_intensity": null, "raman_active": true, "kinetic_energy": "Mg 73%, O 27%"}, {"frequency_cm-1": 412, "symmetry": "B2g", "relative_intensity": null, "raman_active": true, "kinetic_energy": "Mg 65%, O 35%"}, {"frequency_cm-1": 414, "symmetry": "A2u (∥ c)", "relative_intensity": 11, "raman_active": false, "kinetic_energy": "O 71%, Mg 26%"}, {"frequency_cm-1": 417, "symmetry": "B2g", "relative_intensity": null, "raman_active": true, "kinetic_energy": "O 67%, Mg 33%", "motion": "stretches Mg–O"}, {"frequency_cm-1": 420, "symmetry": "A2u (∥ c)", "relative_intensity": 10, "raman_active": false, "kinetic_energy": "Mg 89%"}, {"frequency_cm-1": 422, "symmetry": "Eu (⊥ c)", "relative_intensity": 1, "raman_active": false, "kinetic_energy": "Mg 70%, O 29%", "motion": "stretches Mg–O"}, {"frequency_cm-1": 422, "symmetry": "A2g", "relative_intensity": null, "raman_active": false, "kinetic_energy": "O 71%, Mg 29%", "motion": "stretches Mg–O"}, {"frequency_cm-1": 426, "symmetry": "Eu (⊥ c)", "relative_intensity": 0, "raman_active": false, "kinetic_energy": "O 56%, Mg 43%", "motion": "stretches Mg–O"}, {"frequency_cm-1": 427, "symmetry": "Eg", "relative_intensity": null, "raman_active": true, "kinetic_energy": "O 71%, Mg 29%", "motion": "stretches Mg–O"}, {"frequency_cm-1": 428, "symmetry": "B2u", "relative_intensity": null, "raman_active": false, "kinetic_energy": "O 73%, Mg 27%", "motion": "stretches Mg–O"}, {"frequency_cm-1": 438, "symmetry": "A2u (∥ c)", "relative_intensity": 0, "raman_active": false, "kinetic_energy": "O 84%"}, {"frequency_cm-1": 444, "symmetry": "Eu (⊥ c)", "relative_intensity": 0, "raman_active": false, "kinetic_energy": "O 94%", "motion": "stretches Mg–O"}, {"frequency_cm-1": 447, "symmetry": "B1g", "relative_intensity": null, "raman_active": true, "kinetic_energy": "O 100%"}, {"frequency_cm-1": 448, "symmetry": "Eu (⊥ c)", "relative_intensity": 0, "raman_active": false, "kinetic_energy": "O 86%", "motion": "stretches Mg–O"}, {"frequency_cm-1": 449, "symmetry": "A1g", "relative_intensity": null, "raman_active": true, "kinetic_energy": "O 96%"}, {"frequency_cm-1": 451, "symmetry": "Eu (⊥ c)", "relative_intensity": 0, "raman_active": false, "kinetic_energy": "O 83%, Mg 17%", "motion": "stretches Mg–O"}, {"frequency_cm-1": 455, "symmetry": "B2u", "relative_intensity": null, "raman_active": false, "kinetic_energy": "O 83%, Mg 17%", "motion": "stretches Mg–O"}, {"frequency_cm-1": 461, "symmetry": "A2u (∥ c)", "relative_intensity": 0, "raman_active": false, "kinetic_energy": "O 87%", "motion": "stretches Mg–O"}, {"frequency_cm-1": 462, "symmetry": "Eg", "relative_intensity": null, "raman_active": true, "kinetic_energy": "O 86%", "motion": "stretches Mg–O"}, {"frequency_cm-1": 468, "symmetry": "B1u", "relative_intensity": null, "raman_active": false, "kinetic_energy": "O 89%", "motion": "stretches Mg–O"}, {"frequency_cm-1": 484, "symmetry": "A2u (∥ c)", "relative_intensity": 0, "raman_active": false, "kinetic_energy": "O 95%", "motion": "stretches Mg–O"}, {"frequency_cm-1": 493, "symmetry": "Eu (⊥ c)", "relative_intensity": 0, "raman_active": false, "kinetic_energy": "O 96%", "motion": "stretches Mg–O"}, {"frequency_cm-1": 497, "symmetry": "B2g", "relative_intensity": null, "raman_active": true, "kinetic_energy": "O 98%", "motion": "stretches Mg–O"}, {"frequency_cm-1": 503, "symmetry": "A2g", "relative_intensity": null, "raman_active": false, "kinetic_energy": "O 99%", "motion": "stretches Mg–O"}, {"frequency_cm-1": 505, "symmetry": "Eg", "relative_intensity": null, "raman_active": true, "kinetic_energy": "O 98%", "motion": "stretches Mg–O"}, {"frequency_cm-1": 506, "symmetry": "B2u", "relative_intensity": null, "raman_active": false, "kinetic_energy": "O 98%", "motion": "stretches Mg–O"}, {"frequency_cm-1": 543, "symmetry": "Eu (⊥ c)", "relative_intensity": 0, "raman_active": false, "kinetic_energy": "O 99%", "motion": "stretches Mg–O"}, {"frequency_cm-1": 549, "symmetry": "A2u (∥ c)", "relative_intensity": 0, "raman_active": false, "kinetic_energy": "O 100%", "motion": "stretches Mg–O"}, {"frequency_cm-1": 577, "symmetry": "Eu (⊥ c)", "relative_intensity": 0, "raman_active": false, "kinetic_energy": "O 82%, Mg 17%"}, {"frequency_cm-1": 584, "symmetry": "B2g", "relative_intensity": null, "raman_active": true, "kinetic_energy": "O 69%, Mg 31%"}, {"frequency_cm-1": 593, "symmetry": "A1g", "relative_intensity": null, "raman_active": true, "kinetic_energy": "O 76%, Mg 24%"}, {"frequency_cm-1": 597, "symmetry": "Eu (⊥ c)", "relative_intensity": 0, "raman_active": false, "kinetic_energy": "O 74%, Mg 25%"}, {"frequency_cm-1": 622, "symmetry": "A1g", "relative_intensity": null, "raman_active": true, "kinetic_energy": "O 72%, Mg 28%"}, {"frequency_cm-1": 626, "symmetry": "B1g", "relative_intensity": null, "raman_active": true, "kinetic_energy": "O 71%, Mg 29%"}]}, "structure": {"cell": {"a": 8.416, "c": 4.196}, "sites": [["Cu", "1a", 0, 0, 0], ["Mg", "2f", 0, 0.5, 0], ["Mg", "4j", 0.25, 0.25, 0], ["Mg", "4m", 0.2496, 0, 0.5], ["Mg", "4o", 0.251, 0.5, 0.5], ["Ni", "1c", 0.5, 0.5, 0], ["O", "1b", 0, 0, 0.5], ["O", "1d", 0.5, 0.5, 0.5], ["O", "2e", 0, 0.5, 0.5], ["O", "4k", 0.2498, 0.2498, 0.5], ["O", "4l", 0.2527, 0, 0], ["O", "4n", 0.2491, 0.5, 0]], "relaxed_in": "r²SCAN+U (U = 2.4 eV on Ni)", "starting_structure": "a calculated one from the Materials Project"}, "ground_state": {"method": "r²SCAN+U", "program": "dft", "energy_above_hull_meV_per_atom": 17, "magnetic_order": "antiferromagnetic"}, "notes_on_the_results": {"notes": ["By symmetry, the optical modes are 6A1g + 6B1g + 6B2g + 6Eg, seen in Raman spectra alone; 11A2u + 19Eu, seen in infrared spectra alone; and 6A2g + 2B1u + 6B2u, seen in neither.", "The Born charges, as means over directions and each element's atoms, are 1.93 for Cu, 2.01 for Mg, 1.88 for Ni and −2.00 for O. A line's dipole needn't follow from the mean Born charges, since their principal values run from −2.65 to −1.58 for O.", "The remaining notes are on the crystal's structure and ground state.", "A distortion to a lower symmetry strains the crystal by up to 0.8% and shifts atoms by up to 0.07 Å, which is averaged out in the structure that is given.", "The crystal has moments on Cu, which has no U, and in our tests on such compounds the gap in r²SCAN+U was typically a third of HSE06's."]}, "run_times": {"this_property": ["r²SCAN+U finite-difference Γ-point phonons with their ground state (64 atoms, 96 k-points, spin-polarised): 6.1 h on 16 vCPUs (AMD EPYC).", "r²SCAN+U single point with Berry-phase polarisation, 49 runs (64 atoms, 5×5×5 k-mesh, spin-polarised): 54 s to 13 min each on 16 vCPUs, summing to 2.9 h.", "HSE06 single point (64 atoms, 3×3×3 k-mesh, spin-polarised): 2.1 min on 16 vCPUs (AMD EPYC).", "HSE06 DFPT permittivity and Born charges with their ground state (64 atoms, 3×3×3 k-mesh, further k-points of its own for the field's response, spin-polarised): 23 min on 32 vCPUs (AMD EPYC).", "Together these used 156 vCPU-hours."]}}